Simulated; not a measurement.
{"material": "amorphous Ga₄₅In₄₅Zn₁₀ oxide", "nominal_atomic_percent": {"Ga": 18.37, "In": 18.37, "O": 59.18, "Zn": 4.08}, "how_its_cells_were_made": "The learned potential PET-MAD-S 1.6 cooled 6 melts of about 98 atoms (starting temperature 3200 to 3600 K) at 70 to 80 K/ps, with its pressure corrected to DFT's, to 45% of their starting temperature, and then to 300 K in a few ps. VASP, in r²SCAN+rVV10 without spin, then relaxed each glass's atoms and volume at 0 K. Springs kept the hot anions from pairing. So fast a quench leaves more disorder than a real glass has, and the composition may really crystallise or unmix.", "cell": "Number 5 of 6. One cell's values scatter about the glass's.", "atoms_in_the_cell": {"Ga": 18, "In": 18, "O": 58, "Zn": 4}, "structure": {"method": "A learned potential's quench, last relaxed in r²SCAN+rVV10 by our DFT code.", "cubic_cell_side_angstrom": 10.736, "positions_angstrom": {"Ga": [[7.35, 9.47, 8.66], [8.89, 5.23, 3.26], [10.51, 6.14, 0.91], [5.96, 5.41, 4.38], [5.57, 4.79, 1.63], [5.72, 8.57, 4.97], [7.13, 4.41, 9.64], [0.5, 0.04, 4.68], [5.87, 2.19, 2.88], [2.59, 5.51, 2.14], [1.66, 3.31, 7.37], [10.17, 8.24, 2.83], [1.23, 9.98, 7.87], [4.49, 8.91, 7.92], [4.91, 10.72, 0.03], [9.97, 7.41, 8.72], [3.61, 5.79, 6.94], [4.66, 7.96, 2.0]], "In": [[9.15, 4.6, 6.87], [1.73, 1.13, 10.65], [2.13, 8.42, 0.08], [3.98, 3.37, 10.02], [0.8, 2.86, 2.45], [6.98, 0.39, 5.8], [7.3, 10.23, 2.41], [3.53, 3.23, 4.62], [9.67, 10.0, 0.06], [0.17, 3.93, 9.88], [9.67, 1.15, 7.82], [3.47, 0.12, 2.78], [5.7, 3.53, 7.3], [8.97, 2.59, 4.47], [0.9, 5.81, 4.92], [8.58, 2.54, 0.95], [7.54, 7.34, 0.69], [2.61, 8.32, 5.02]], "O": [[0.03, 2.33, 0.47], [4.46, 1.46, 3.99], [0.78, 0.79, 8.79], [5.66, 10.16, 9.19], [8.75, 3.71, 9.98], [3.66, 9.65, 1.06], [0.57, 7.67, 1.44], [2.22, 10.27, 4.39], [5.8, 6.36, 2.63], [7.32, 1.48, 3.82], [6.68, 3.29, 1.47], [5.5, 1.72, 6.51], [8.68, 0.59, 1.37], [0.79, 7.74, 5.89], [7.1, 9.57, 4.31], [1.96, 5.02, 6.64], [5.93, 3.06, 9.36], [3.86, 4.39, 1.07], [9.19, 6.78, 7.17], [0.91, 10.08, 0.56], [10.19, 4.31, 5.16], [8.11, 9.57, 6.93], [8.39, 2.03, 6.43], [10.07, 9.47, 4.12], [4.36, 5.06, 8.47], [6.29, 5.74, 10.65], [2.07, 3.39, 9.19], [6.13, 7.83, 8.36], [1.03, 4.84, 1.2], [3.74, 1.28, 10.11], [8.76, 5.83, 1.44], [5.28, 9.77, 6.31], [9.99, 6.61, 3.71], [6.13, 8.73, 1.16], [8.8, 8.74, 1.7], [0.57, 8.62, 8.94], [5.17, 3.93, 3.4], [3.55, 8.02, 9.32], [4.72, 4.71, 5.78], [10.5, 6.0, 9.78], [8.55, 8.24, 9.72], [3.36, 6.96, 1.15], [4.38, 8.76, 3.67], [6.42, 6.93, 5.34], [3.87, 7.52, 6.5], [2.97, 10.0, 7.39], [0.05, 10.51, 6.49], [7.66, 4.62, 4.48], [10.54, 3.3, 7.82], [8.55, 0.17, 9.27], [5.61, 0.67, 1.68], [2.04, 4.16, 3.55], [7.3, 4.87, 7.76], [2.35, 1.62, 1.88], [9.47, 3.55, 2.63], [0.06, 1.66, 4.07], [2.4, 6.65, 3.71], [2.64, 2.26, 6.27]], "Zn": [[3.87, 0.68, 6.43], [7.18, 6.9, 7.1], [4.86, 6.67, 9.59], [9.73, 8.67, 5.98]]}}, "density": {"method": "The volume that VASP's r²SCAN+rVV10 gave after the learned potential's quench.", "known_error": "It was 4% from the measured density (root mean square) in 45 oxide glasses and dense films.", "g_per_cm3": 6.05}, "thermal_conductivity": {"method": "Calculated by the harmonic theory of Allen and Feldman, in r²SCAN+rVV10 without spin, by our plane-wave PAW DFT code. That relaxed the cell's atoms again at its volume, to 0.003 eV/Å, and found its force constants by perturbation theory, at 500 eV and Γ. They were interpolated to 4×4×4 wavevectors, with the long-ranged forces of the Born charges. A mode's diffusivity sums its couplings to the others by the heat flux, and we gave that sum's delta function a Gaussian's standard deviation of 1 meV, which is four spacings of the lower half of the modes. The modes have Bose–Einstein statistics, and the structure is frozen at every temperature. Anharmonicity, the long free paths of sound waves, any electrons' heat and a film's interfaces are left out.", "known_error": "It usually reads low, and it failed its check on films. For about 55 bulk oxide glasses at room temperature, it gave a median 0.8 of the measured value, and 0.65 to 1.1 for eight in ten. About a quarter of those were measured as diffusivities, which we multiplied by our own heat capacities. For 19 oxide and nitride films the median was 0.8 too, but that range was 0.5 to 1.6, and it predicted the changes between one laboratory's films no better than assuming none. In–Zn and In–Ga–Zn oxides read 0.45 to 0.75, and no oxide of Hf or Zr could be checked. Other temperatures are nearly unchecked, and the cold values can be much lower still, as Si₃N₄'s was at 100 K.", "at_300_k_w_per_m_k": 0.796, "along_x_y_and_z_at_300_k_w_per_m_k": [0.803, 0.823, 0.761], "by_temperature_w_per_m_k": {"100 K": 0.457, "150 K": 0.595, "200 K": 0.688, "250 K": 0.751, "300 K": 0.796, "400 K": 0.85, "500 K": 0.879, "600 K": 0.897}}, "dielectric_response": {"method": "Perturbation theory in r²SCAN+rVV10 by our DFT code, on a shifted 2×2×2 mesh, with the ions' part from the harmonic modes at Γ. One soft mode can dominate that part in a cell.", "known_error": "These weren't themselves checked against measurements. In 356 oxide cells both constants were a median 2% above those of a method in VASP, whose static constant erred by about 25% against measured oxides. That one was 1.6 to 1.8 times too high for five of nine films with much La or Zr, and only 0.4 to 0.6 of the four highest measured constants, those of Nb₂O₅, SrTa₂O₆, LaLuO₃ and a bismuth borate.", "electronic_dielectric_constant": 4.05, "static_dielectric_constant": 15.4, "mean_born_charges_e": {"Ga": 2.94, "In": 3.23, "O": -2.07, "Zn": 2.21}}, "run_times": ["r²SCAN+rVV10 relaxation, perturbation theory with a field and Allen–Feldman sums in our DFT code (98 atoms): 634 s on 16 vCPUs (AMD EPYC)."]}